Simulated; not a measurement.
{"formula": "Bi2TeSe2", "space_group": "R-3m", "property": "point defect", "of": {"defect": "Te vacancy"}, "method": {"name": "DD-RSH-CAM supercell at one k-point, with the atoms held where r²SCAN+rVV10 left them after a search in PBEsol, and corrected for its size", "program": "VASP 6.6.1, with our DFT code for the band gap and the permittivities, and pydefect 0.10.1 for the correction", "known_error": "Seven anion vacancies' levels were 0.2 eV from measured ones on average."}, "notes": ["Charges from +2 to 0 were calculated, in a supercell of 50 atoms whose images lie 11.2 Å apart. There, at one mean-value k-point, away from Γ, VASP relaxed seven defect structures with PBEsol, and then, with r²SCAN+rVV10, the best at each charge that the defect held. A relaxation stops, often at its first step in the second functional, once it is predicted to gain under 4 meV more in the first or 8 meV in the second, and that gain is counted. One that runs out of steps may have up to 50 meV left. The size correction (after Kumagai and Oba) uses a static permittivity of 16 to 104 by axis.", "The remaining notes are on the crystal's structure and ground state.", "The ground state's two gaps alone don't show whether spin–orbit coupling has inverted the bands.", "Without spin–orbit coupling, the gap in r²SCAN+rVV10 of a compound of Pb, Bi or Po can be far wider than the real one, as it is in PbTe and Bi₂Te₃.", "With spin–orbit coupling a gap in r²SCAN+rVV10 is usually too narrow, unless the bands are inverted, so it needn't be nearer the real one than the gap without."], "caution": "Some of these results are doubtful; see the notes after them.", "values": {"host_band_gap_eV": 1.08, "stable_charges": null, "transition_levels": [{"charges": "+2/0", "above_valence_band_eV": 0.79, "below_conduction_band_eV": 0.29}]}, "structure": {"cell": {"a": 4.236, "c": 29.873}, "sites": [["Bi", "6c", 0, 0, 0.4043], ["Te", "3a", 0, 0, 0], ["Se", "6c", 0, 0, 0.2122]], "relaxed_in": "r²SCAN+rVV10", "starting_structure": "a calculated one from the Materials Project"}, "ground_state": {"method": "r²SCAN+rVV10", "program": "our DFT code", "energy_above_hull_meV_per_atom": 41, "magnetic_order": "none"}, "notes_on_the_results": {"notes": ["VASP then ran DD-RSH-CAM on three of the defect's structures and on the perfect cell, with the atoms held. Those are the states that were stable in r²SCAN or might become so, and the hybrid hasn't tested any other charge. The valence-band top is the perfect cell's highest level, moved by r²SCAN's step from its k-point to the true top, and the gap of 1.1 eV is DD-RSH-CAM's by our DFT code. These values leave out spin–orbit coupling, which narrows the ground state's gap by 0.92 eV. DD-RSH-CAM's share of exact exchange falls from 100% at short range to 5% at long range, which is the inverse of the crystal's electronic permittivity, and is half way between at 0.4 Å.", "The study in r²SCAN has these doubts. A separate search, for the crystal's doping limits, found this defect lower, with a formation energy at the valence-band top of 2.44 eV at a charge of −1, 3.04 eV at −2 and 4.47 eV at −3. So which charges are stable isn't settled, nor is any level or energy that this undercuts. With the Fermi level at the valence-band top, Se on Te's site and a distant vacancy of Se together cost 0.7 eV less, so there this vacancy may turn into such a pair. The hybrid ran only on its structures, so a level beside a charge of −1, −2 and −3 isn't settled here either.", "As the Fermi level rises through the gap, the defect's charge seems to go from +2 to 0. (+2/0) lies 0.79 eV above the valence-band top and 0.29 eV below the conduction-band bottom. It takes more than one electron at once (negative U), and there the charge +1 lies 0.13 eV higher. No negative state was found to be stable in the gap.", "Counting from the valence-band top, the study from r²SCAN+rVV10's energies, in HSE06's gap of 1.2 eV, has (+2/0) at 0.76 eV. That puts (+2/0) 0.43 eV below HSE06's conduction-band bottom.", "At a charge of +2, its 6 nearest Bi (at first 3.24 Å away) move about 0.1 Å outwards. At a charge of 0, its 6 nearest Bi (at first 3.24 Å away) move by up to 0.3 Å inwards.", "No run was made at a negative charge, since the search stops where PBEsol shows no level of the defect's own for more electrons, so such a state isn't ruled out.", "The remaining notes are on the crystal's structure and ground state.", "Another structure of this formula, one from the Materials Project in space group R3m, lies 40 meV per atom below the crystal."]}, "run_times": {"this_property": ["Our DFT code, r²SCAN DFPT permittivity and Born charges with their ground state (5 atoms, 200 k-points, 1,350-point k-mesh for the density and further k-points of its own for the field's response): 5 s on one H100 GPU.", "Our DFT code, RPA@r²SCAN dielectric matrix at one q-point with its ground state (5 atoms, 4 k-points, 645 empty bands, 150 eV screening cutoff): 7 s on 16 vCPUs (AMD EPYC).", "Our DFT code, DD-RSH-CAM single point (5 atoms, 100 k-points): 24 s on 16 vCPUs (AMD EPYC).", "Our DFT code, DD-RSH-CAM's screened stand-in single point with band energies (5 atoms, 100 k-points, bands at 6 k-points): 64 s on 16 vCPUs (AMD EPYC).", "Our DFT code, r²SCAN single point, 2 runs (5 atoms): 6 s (81 k-points) and 6 s (338 k-points) on 4 vCPUs (Intel Xeon).", "Our DFT code, r²SCAN single point with band energies, 4 runs (5 atoms): from 5 s (121 k-points, bands at 4 k-points) to 8 s (81 k-points, bands at 59 k-points) on 4 vCPUs, summing to 26 s.", "Our DFT code, HSE06 single point with band energies (5 atoms, 100 k-points, bands at 7 k-points): 65 s on 16 vCPUs (AMD EPYC).", "Our DFT code, r²SCAN DFPT Γ-point phonons, permittivity and Born charges with their ground state (5 atoms, 200 k-points, 1,350-point k-mesh for the density and further k-points of its own for the field's response): 44 s on 16 vCPUs (AMD EPYC).", "pydefect, finite-size charge corrections, 8 runs: 2 to 3 s each on 4 vCPUs (AMD EPYC), summing to 17 s.", "Its runs, timed or not, include those on the perfect crystal, and the semilocal search for the defect's structures."]}}